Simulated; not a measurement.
{"material": "amorphous Si₇₉La₁₁Al₁₀ oxynitride with 55% N", "family": "silicate glasses and oxynitrides", "design": {"base": "Si", "second": "Al", "second_percent": 10, "third": "La", "third_percent": 11, "fourth": null, "fourth_percent": 0, "nitrogen": 55}, "nominal_atomic_percent": {"Al": 4.02, "La": 4.42, "N": 32.88, "O": 26.9, "Si": 31.77}, "method": "One cell of this glass, which learned potentials quenched from the melt and DFT then relaxed. One cell's values scatter about the glass's. Springs kept the hot anions from pairing. So fast a quench leaves more disorder than a real glass has, and the composition may really crystallise or unmix. VASP then calculated the cells in r²SCAN+rVV10 at one k-point, without spin. A cell counts as relaxed if no force is over 0.15 eV/Å. A learned potential proposes how the ions follow a strain or a field, and directions in which it slides are pinned. That can leave one cell's modulus a fifth too high. The moduli are Voigt's averages, an upper bound. Neighbours are counted within 1.32 times the cation's usual distance to its three nearest anions, and their means are over the cations. The mean bond length averages each kind of bond's median. The formation energy is from the elements' crystals and molecules, whose runs had their own cutoff and k-meshes, with no correction. The electrons' responses are plain r²SCAN's. The spectrum is of independent electrons on a finer mesh, with the empty bands raised by HSE06's shift. Tauc's line is fitted where α is 30,000 to 200,000 per cm, and no gap is given where it ends well below the cells' lowest transitions. The index is at 633 nm, from ε∞ in a finite field, with that spectrum's dispersion.", "check_against_measurements": {"summary": "Against measurements on dense films and bulk glasses of oxides and oxynitrides, this method's mean error, and its root-mean-square error in a change, were: density 1% low and 5% (45 cases); Young's modulus 18% low and 21% (29 cases); index 1% high and 3% (34 cases); dielectric constant κ 3% low and 37% (76 cases); Tauc gap 13% low and 23% (31 cases, and 1 with no value). Over amorphous materials of all sorts, they were 1% high and 2% for 50 bond lengths, and 1% high and 13% for 53 coordination numbers. No formation energy or thermal conductivity was compared.", "properties": {"density": {"bar": "met", "least_change_taken_as_resolved": "12%"}, "Young's modulus": {"bar": "missed, with an error in a change of 21% (23% among films), against a bar of 11% and 64% for predicting no change", "least_change_taken_as_resolved": "26%"}, "refractive index": {"bar": "missed, with an error in a change of 4.1% among films, against a bar of 3.5% and 19% for predicting no change", "least_change_taken_as_resolved": "7%"}, "dielectric constant κ": {"bar": "missed, with an error in a change of 37% (45% among films), against a bar of 15% and 90% for predicting no change", "least_change_taken_as_resolved": "45%"}, "Tauc gap": {"bar": "missed, with an error in a change of 23%, against a bar of 9% and 39% for predicting no change", "least_change_taken_as_resolved": "26%"}, "mean bond length": {"bar": "missed, with an error in a change of 2.7% among films, against a bar of 2% and 22% for predicting no change", "least_change_taken_as_resolved": "4%"}, "mean coordination number": {"bar": "missed, with an error in a change of 13% (15% among films), against a bar of 10% and 69% for predicting no change", "least_change_taken_as_resolved": "17%"}}}, "atoms_in_the_cell": {"Al": 4, "La": 5, "N": 33, "O": 26, "Si": 31}, "density_g_per_cm3": 3.422, "youngs_modulus_gpa": 146.557, "mean_coordination": 4.35, "mean_bond_length_angstrom": 1.888, "formation_energy_ev_per_atom": -1.988, "bulk_modulus_gpa": 107.368, "shear_modulus_gpa": 57.586, "failures": [], "structure_from_the_learned_potential": {"cubic_cell_side_angstrom": 10.755, "positions_angstrom": {"Al": [[2.441, 5.09, 6.05], [5.489, 1.197, 6.588], [1.738, 1.536, 10.292], [10.593, 9.448, 1.056]], "La": [[2.419, 6.868, 2.026], [0.528, 9.747, 4.825], [5.956, 5.476, 1.629], [10.656, 3.435, 2.188], [4.924, 9.488, 3.932]], "N": [[0.259, 5.84, 2.575], [7.739, 7.526, 6.413], [9.453, 0.017, 1.641], [8.063, 9.298, 8.449], [0.717, 5.374, 5.579], [2.08, 10.712, 9.059], [1.3, 2.112, 3.877], [6.137, 5.356, 7.437], [4.909, 7.589, 0.465], [2.48, 3.224, 9.643], [6.832, 0.884, 7.839], [8.119, 1.475, 4.213], [0.141, 3.957, 8.183], [9.305, 6.691, 4.226], [3.695, 7.394, 8.541], [9.613, 8.347, 2.115], [7.23, 9.715, 3.368], [6.575, 5.49, 4.936], [2.606, 10.295, 3.237], [4.725, 5.201, 9.902], [8.903, 10.051, 5.651], [1.397, 0.601, 6.295], [7.692, 3.128, 6.501], [10.318, 2.818, 5.821], [10.396, 9.475, 10.014], [1.781, 9.134, 0.719], [2.384, 1.163, 1.255], [3.677, 6.423, 5.776], [8.281, 5.976, 1.515], [10.604, 2.025, 10.541], [2.23, 3.287, 6.524], [8.467, 2.549, 1.48], [5.259, 2.943, 5.71]], "O": [[7.98, 0.647, 10.236], [4.499, 9.961, 1.415], [6.115, 3.131, 8.747], [6.28, 7.323, 8.942], [6.117, 0.103, 5.337], [1.257, 7.878, 8.98], [9.873, 4.616, 10.564], [5.324, 8.161, 6.612], [4.85, 7.032, 3.352], [8.629, 2.874, 8.987], [5.751, 9.99, 9.805], [7.16, 9.056, 0.938], [10.052, 8.338, 7.466], [4.24, 4.605, 3.935], [3.401, 4.567, 1.367], [4.01, 0.566, 7.149], [2.243, 5.382, 7.905], [8.652, 3.75, 3.878], [1.329, 7.591, 4.158], [9.019, 5.257, 6.433], [7.291, 5.104, 10.069], [2.746, 9.072, 6.647], [6.174, 3.154, 2.984], [9.157, 7.021, 9.736], [3.99, 1.86, 3.511], [2.219, 5.891, 10.384]], "Si": [[7.754, 2.608, 2.963], [9.441, 6.716, 2.486], [3.758, 7.793, 6.871], [7.669, 10.661, 4.69], [3.233, 4.508, 10.528], [4.871, 6.974, 9.685], [7.434, 2.412, 8.045], [5.614, 9.157, 0.443], [2.498, 1.294, 3.034], [1.828, 3.713, 8.129], [8.292, 9.505, 2.078], [0.266, 6.343, 4.284], [7.144, 10.563, 9.104], [4.884, 5.995, 4.617], [8.193, 6.248, 5.4], [6.379, 4.185, 6.158], [8.758, 2.685, 5.228], [6.093, 4.7, 9.018], [1.199, 2.154, 5.617], [2.554, 10.711, 7.354], [2.823, 10.265, 1.514], [1.303, 9.361, 9.748], [9.076, 1.252, 0.532], [10.053, 3.333, 9.537], [4.885, 3.067, 4.078], [9.464, 8.487, 9.047], [8.626, 8.948, 6.848], [2.244, 6.653, 8.95], [6.41, 7.095, 7.333], [8.692, 5.763, 10.641], [10.402, 4.393, 6.535]]}}, "structure_relaxed_by_dft": {"cubic_cell_side_angstrom": 10.737, "positions_angstrom": {"Al": [[2.448, 5.062, 6.035], [5.48, 1.203, 6.572], [1.736, 1.53, 10.273], [10.578, 9.432, 1.054]], "La": [[2.425, 6.889, 2.024], [0.504, 9.713, 4.812], [5.947, 5.452, 1.632], [10.68, 3.417, 2.186], [4.891, 9.496, 3.969]], "N": [[0.263, 5.812, 2.573], [7.721, 7.52, 6.394], [9.434, 0.013, 1.642], [8.043, 9.287, 8.437], [0.722, 5.349, 5.568], [2.075, 10.701, 9.034], [1.314, 2.122, 3.869], [6.125, 5.356, 7.427], [4.879, 7.584, 0.48], [2.479, 3.217, 9.639], [6.816, 0.887, 7.829], [8.129, 1.467, 4.185], [0.147, 3.936, 8.178], [9.294, 6.679, 4.223], [3.693, 7.38, 8.524], [9.608, 8.326, 2.111], [7.216, 9.672, 3.367], [6.565, 5.482, 4.921], [2.597, 10.267, 3.23], [4.718, 5.193, 9.912], [8.899, 10.04, 5.639], [1.382, 0.584, 6.266], [7.684, 3.127, 6.488], [10.306, 2.804, 5.813], [10.381, 9.467, 9.995], [1.781, 9.118, 0.71], [2.387, 1.164, 1.252], [3.67, 6.412, 5.764], [8.262, 5.968, 1.517], [10.59, 2.02, 10.531], [2.229, 3.267, 6.523], [8.447, 2.564, 1.454], [5.251, 2.939, 5.698]], "O": [[7.958, 0.644, 10.229], [4.502, 9.957, 1.432], [6.093, 3.132, 8.722], [6.271, 7.318, 8.937], [6.125, 0.12, 5.322], [1.252, 7.871, 8.944], [9.862, 4.619, 10.551], [5.311, 8.164, 6.598], [4.832, 7.042, 3.345], [8.61, 2.87, 8.983], [5.72, 9.986, 9.799], [7.156, 9.036, 0.926], [10.034, 8.325, 7.451], [4.239, 4.598, 3.916], [3.363, 4.569, 1.386], [3.994, 0.553, 7.093], [2.24, 5.374, 7.89], [8.642, 3.751, 3.867], [1.327, 7.574, 4.15], [9.011, 5.255, 6.438], [7.277, 5.098, 10.059], [2.725, 9.053, 6.628], [6.166, 3.139, 2.968], [9.146, 7.009, 9.719], [4.003, 1.834, 3.503], [2.209, 5.889, 10.371]], "Si": [[7.756, 2.608, 2.946], [9.432, 6.695, 2.483], [3.746, 7.782, 6.857], [7.667, 10.639, 4.668], [3.221, 4.503, 10.522], [4.86, 6.971, 9.681], [7.422, 2.411, 8.032], [5.602, 9.144, 0.453], [2.501, 1.287, 3.028], [1.834, 3.705, 8.123], [8.28, 9.48, 2.077], [0.269, 6.316, 4.28], [7.117, 10.55, 9.093], [4.878, 5.994, 4.604], [8.181, 6.236, 5.395], [6.366, 4.18, 6.148], [8.748, 2.678, 5.217], [6.078, 4.701, 9.006], [1.201, 2.144, 5.607], [2.536, 10.69, 7.33], [2.822, 10.247, 1.509], [1.302, 9.346, 9.726], [9.06, 1.254, 0.533], [10.038, 3.325, 9.53], [4.882, 3.059, 4.066], [9.446, 8.48, 9.035], [8.606, 8.937, 6.835], [2.24, 6.646, 8.933], [6.401, 7.096, 7.325], [8.675, 5.759, 10.631], [10.387, 4.379, 6.534]]}}, "run_times": ["melt and quench on the learned potential PET-MAD-S 1.6 (with VASP's single points, to correct its pressure), 6 runs (97 to 102 atoms): 2,777 to 3,443 s each on 4 vCPUs (Intel Xeon).", "r²SCAN+rVV10 relaxation in VASP, 6 runs (97 to 102 atoms): 257 to 585 s each on 16 vCPUs (AMD EPYC, Intel Xeon).", "r²SCAN response to a field in VASP, 4 runs (97 to 102 atoms): 918 to 1,792 s each on 16 vCPUs (AMD EPYC, Intel Xeon).", "r²SCAN+rVV10 force constants in VASP, 4 runs (97 to 102 atoms): 399 to 757 s each on 16 vCPUs (AMD EPYC, Intel Xeon).", "r²SCAN+rVV10 elastic constants in VASP, 6 runs (97 to 102 atoms): 626 to 966 s each on 16 vCPUs (AMD EPYC, Intel Xeon).", "HSE06 levels in VASP, 4 runs (97 to 102 atoms): 118 to 230 s each on 16 vCPUs (AMD EPYC, Intel Xeon).", "r²SCAN optical spectrum in VASP, 4 runs (97 to 102 atoms): 547 to 766 s each on 16 vCPUs (AMD EPYC, Intel Xeon)."]}